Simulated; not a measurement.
{"formula": "MgIn2SnAs4", "space_group": "I-42m", "property": "relaxed structure and formation energy", "method": {"name": "r²SCAN+rVV10", "program": "dft", "known_error": "On compounds with a large volume per atom in our tests, it missed measured formation enthalpies by 0.06 eV per atom and volumes by 1.7% on average. Its competing phases and elements may have used any of our builds. Put on one zero, their energies agreed within 0.13 meV per atom in nine of ten, but about one magnetic run in fifty ended in another state."}, "notes": ["A learned potential took the relaxation's first steps, and DFT finished it. No distortion of lower symmetry was looked for, except any that an order of spins or orbitals brings, so the crystal may be unstable against one.", "The values with spin–orbit coupling rest on a further run, with no atom moved. All the others leave it out.", "The hull is built from a list of measured and predicted phases of these elements, in the same method. Most of those were relaxed by a learned potential and then loosely by DFT, which in a few left the potential's cell as it was.", "Our list of phases has no other structure of this formula, so none was compared."], "caution": "Some of these results are doubtful; see the notes after them.", "structure": {"cell": {"a": 6.075, "c": 12.02}, "sites": [["Mg", "2a", 0, 0, 0], ["In", "4d", 0, 0.5, 0.25], ["Sn", "2b", 0, 0, 0.5], ["As", "8i", 0.2493, 0.2493, 0.1229]], "relaxed_in": "r²SCAN+rVV10", "before_relaxation": {"source": "a calculated one, made by putting other elements into a structure from the Materials Project or the Crystallography Open Database and relaxing it with the learned potential PET-OMat", "space_group": "I-42m", "cell": {"a": 6.167, "c": 12.264}, "sites": [["Mg", "2a", 0, 0, 0], ["In", "4d", 0, 0.5, 0.25], ["Sn", "2b", 0, 0, 0.5], ["As", "8i", 0.2491, 0.2491, 0.123]]}}, "values": {"formation_energy_eV_per_atom": -0.381, "energy_above_hull_meV_per_atom": 0, "cohesive_energy_eV_per_atom": 3.23, "band_gap_eV": 0.64, "gap_is_direct": true, "least_direct_gap_eV": 0.64, "density_g_per_cm3": 5.03, "volume_Å3_per_atom": 27.72, "magnetic_order": "none", "formation_energy_with_spin_orbit_eV_per_atom": -0.381, "band_gap_with_spin_orbit_eV": 0.54, "least_direct_gap_with_spin_orbit_eV": 0.54, "dimensions_of_bonding": 3, "is_polar": false, "nearest_neighbours_Å": {"Mg–As": 2.6, "Sn–As": 2.61, "In–As": 2.64}, "neighbours": {"Mg": "4 As at 2.60 Å [MgAs₄ tetrahedron]", "In": "4 As at 2.64 Å [InAs₄ tetrahedron]", "Sn": "4 As at 2.61 Å [SnAs₄ tetrahedron]", "As": "1 Mg at 2.60 Å, 1 Sn at 2.61 Å and 2 In at 2.64 Å"}, "lowest_mixture_of_other_formulas": [{"formula": "InAs", "space_group": "F-43m", "share_of_atoms": 0.5, "formation_energy_eV_per_atom": -0.36, "structure_is_from": "the Materials Project"}, {"formula": "MgSnAs2", "space_group": "I-42d", "share_of_atoms": 0.5, "formation_energy_eV_per_atom": -0.402, "structure_is_from": "the Materials Project"}], "energy_above_that_mixture_meV_per_atom": 0}, "notes_on_the_results": {"notes": ["With a gap as narrow as this crystal's, r²SCAN+rVV10 can put the wrong valley lowest, as it does in Ge.", "Through its 4 As, Mg shares corners with 8 In and 4 Sn. Through its 4 As, In shares corners with 4 Mg, 4 In (In–As–In 109°) and 4 Sn. Through its 4 As, Sn shares corners with 4 Mg and 8 In.", "The formation energy is relative to hcp Mg, fcc In, grey Sn and grey As.", "No moments survive from a start with parallel spins.", "The band gap is direct, at Γ.", "At its size, the gap in r²SCAN+rVV10 is typically 20 to 40% too narrow, by our tests, and can be under half the real one."]}, "run_times": {"relaxation_and_ground_state": ["r²SCAN+rVV10 single point, 3 runs (8 atoms): from 8 s (75 k-points) to 14 s (75 k-points, spin-polarised) on 4 vCPUs (AMD EPYC), summing to 34 s.", "r²SCAN+rVV10 relaxation (8 atoms, 75 k-points, 5 steps): 15 s on 4 vCPUs (AMD EPYC).", "r²SCAN+rVV10 single point with band energies, 2 runs (8 atoms, 5×5×5 k-mesh): 10 s (bands at 3 k-points) and 21 s (bands at 70 k-points) on 4 vCPUs (AMD EPYC).", "r²SCAN+rVV10+SOC single point with band energies (8 atoms, 75 k-points, bands at 9 k-points): 11 s on 16 vCPUs (AMD EPYC).", "Together these used 8.3 vCPU-minutes."]}}